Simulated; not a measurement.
{"formula": "BiGa2CrO6", "space_group": "C2/c", "property": "relaxed structure and formation energy", "method": {"name": "r²SCAN+U (U = 1 eV on Cr)", "program": "dft", "known_error": "On oxides and halides with a U in our tests, it missed measured formation enthalpies by 0.03 eV per atom and volumes by 1% on average. Its competing phases and elements may have used any of our builds. Put on one zero, their energies agreed within 0.13 meV per atom in nine of ten, but about one magnetic run in fifty ended in another state."}, "notes": ["A learned potential took the relaxation's first steps, and DFT finished it. No distortion of lower symmetry was looked for, except any that an order of spins or orbitals brings, so the crystal may be unstable against one.", "The values with spin–orbit coupling rest on a further run, with no atom moved and the spins started along c. All the others leave it out. In our tests on four compounds of Pb, formation energies lay 0.12 eV per atom below measured enthalpies on average without the coupling, and 0.03 below with it.", "The hull is built from a list of measured and predicted phases of these elements, in the same method. Most of those were relaxed by a learned potential and then loosely by DFT, which in a few left the potential's cell as it was.", "The energies of the metals with a U, and of O₂, F₂ and Cl₂, each have a shift that is fitted to measured formation enthalpies.", "A label such as O1 counts that element's sites, in the structure's order.", "Our list of phases has no other structure of this formula, so none was compared.", "In our tests on oxides, the gap in r²SCAN with a U missed measured ones by 0.5 eV on average, and was about as often too wide as too narrow.", "r²SCAN+U can choose the wrong magnetic order, or give one to a crystal that really has none."], "values": {"formation_energy_eV_per_atom": -1.946, "energy_above_hull_meV_per_atom": 99, "band_gap_eV": 2.6, "gap_is_direct": false, "least_direct_gap_eV": 2.73, "density_g_per_cm3": 6.62, "volume_Å3_per_atom": 12.45, "magnetic_order": "antiferromagnetic", "kind_of_order_is_decided_in_this_method": true, "net_moment_μB_per_formula_unit": 0.0, "formation_energy_with_spin_orbit_eV_per_atom": -1.903, "band_gap_with_spin_orbit_eV": 2.51, "dimensions_of_bonding": 3, "is_polar": false, "nearest_neighbours_Å": {"Ga–O": 1.84, "Cr–O": 1.98, "Bi–O": 2.12}, "neighbours": {"Bi": "6 O (2 at 2.12, 2 at 2.29 and 2 at 2.89 Å) [2 more O at 3.41 Å]", "Ga": "4 O (2 at 1.84, 1 at 1.87 and 1 at 1.88 Å) [GaO₄ tetrahedron, angles 102 to 124°]", "Cr": "6 O (2 at 1.98, 2 at 2.02 and 2 at 2.05 Å) [CrO₆ octahedron, angles 85 to 96°]", "O1": "1 Ga at 1.84 Å, 1 Cr at 1.98 Å and 1 Bi at 2.12 Å", "O2": "1 Ga at 1.84 Å, 1 Cr at 2.02 Å (Ga–O–Cr 138°) and 2 Bi at 2.29 and 2.89 Å", "O3": "2 Ga at 1.87 and 1.88 Å and 1 Cr at 2.05 Å"}, "shortest_distances_of_other_pairs_Å": {"Bi–Cr": 3.22, "Ga–Ga": 3.26, "Ga–Cr": 3.31, "Bi–Ga": 3.38, "Bi–Bi": 3.5}, "lowest_mixture_of_other_formulas": [{"formula": "Bi2Ga2Cr2O9", "space_group": "Pbam", "share_of_atoms": 0.75, "formation_energy_eV_per_atom": -2.001, "structure_is_by_analogy": true}, {"formula": "Ga2O3", "space_group": "C2/m", "share_of_atoms": 0.25, "formation_energy_eV_per_atom": -2.176, "structure_is_from": "the Materials Project"}], "energy_above_that_mixture_meV_per_atom": 99}, "structure": {"cell": {"a": 9.449, "b": 9.845, "c": 5.391, "beta": 96.79}, "sites": [["Bi", "4e", 0, 0.1133, 0.25], ["Ga", "8f", 0.1855, 0.4068, 0.3105], ["Cr", "4e", 0, 0.7082, 0.25], ["O", "8f", 0.102, 0.2788, 0.0914], ["O", "8f", 0.1254, 0.1439, 0.6371], ["O", "8f", 0.1405, 0.4311, 0.6374]], "relaxed_in": "r²SCAN+U (U = 1 eV on Cr)", "before_relaxation": {"source": "a calculated one from the Alexandria database", "space_group": "C2/c", "cell": {"a": 9.629, "b": 9.859, "c": 5.485, "beta": 97.24}, "sites": [["Bi", "4e", 0, 0.1088, 0.25], ["Ga", "8f", 0.1845, 0.4082, 0.3073], ["Cr", "4e", 0, 0.7115, 0.25], ["O", "8f", 0.1033, 0.2773, 0.091], ["O", "8f", 0.1243, 0.1337, 0.6415], ["O", "8f", 0.1394, 0.4282, 0.6335]]}}, "notes_on_the_results": {"notes": ["Through its 6 O, Bi shares edges with 2 Bi and 3 Cr, and corners with 6 Ga. Through its 4 O, Ga shares corners with 3 Bi, 2 Ga (Ga–O–Ga 121°) and 4 Cr. Through its 6 O, Cr shares edges with 3 Bi, and corners with 8 Ga.", "The formation energy is relative to rhombohedral Bi, α-Ga, Cr's fitted energy and O₂'s fitted energy.", "Occupations of the d shells' natural orbitals, out of 1 for each spin, with U = 1 eV on Cr: Cr, majority 0.98 × 3, 0.29, 0.28 and minority 0.23, 0.22, 0.09, 0.08, 0.07.", "The band gap is indirect, from a point near k = (0.04, 1, −0.12) to Γ. The least direct gap lies at a point near k = (0.39, 0.39, 0.14). Here k is in the reciprocal axes of the conventional cell."]}, "run_times": {"relaxation_and_ground_state": ["The learned potential PET-OMat, first guess at the structure, which DFT may not use (20 atoms): 15 s on 4 vCPUs (AMD EPYC).", "r²SCAN+U single point, 8 runs (20 atoms): from 13 s (40 k-points, light settings) to 26 s (40 k-points, spin-polarised, light settings) on 4 vCPUs (AMD EPYC), summing to 2.7 min.", "r²SCAN+U single point, 10 runs (spin-polarised): from 9 s (40 atoms, 20 k-points, light settings) to 30 s (20 atoms, 160 k-points) on 16 vCPUs (AMD EPYC), summing to 2.5 min.", "r²SCAN+U relaxation (20 atoms, 40 k-points, spin-polarised, 7 steps): 17 s on 16 vCPUs (AMD EPYC).", "r²SCAN+U single point with band energies, 3 runs (20 atoms, spin-polarised): from 12 s (30 k-points, bands at 14 k-points) to 39 s (160 k-points, bands at 84 k-points) on 16 vCPUs (AMD EPYC), summing to 84 s.", "r²SCAN+U+SOC single point with band energies (20 atoms, 30 k-points, bands at 14 k-points): 30 s on 16 vCPUs (AMD EPYC).", "Together these used 87 vCPU-minutes."]}}